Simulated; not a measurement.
{"formula": "C10H11ClO4S", "space_group": "P2_1", "property": "spin–orbit splittings at the band edges", "method": {"name": "r²SCAN with spin–orbit coupling", "program": "dft", "known_error": "In our tests on 11 semiconductors with no atom heavier than tellurium, r²SCAN's split-off energies were typically 5% under the measured ones (in Carrier and Wei, arXiv:cond-mat/0403409), while its gaps are usually too narrow, and its spin splittings have had only one test against measurement (Sakano et al., arXiv:1205.3005)."}, "notes": ["The bands, and so the gap, were made self-consistent with spin–orbit coupling, with no atom moved.", "Coordinates of k are in the reciprocal axes of the conventional cell.", "The remaining notes are on the crystal's structure and ground state.", "In a crystal of molecules, the gap in r²SCAN+rVV10 was typically 35 to 45% narrower than by G₀W₀ in our tests."], "structure": {"cell": {"a": 10.671, "b": 4.976, "c": 10.831, "beta": 111.9}, "sites": [["C", "2a", -0.0056, 0, 0.294], ["C", "2a", 0.0212, 0.1786, 0.8909], ["C", "2a", 0.0538, 0.8821, 0.2117], ["C", "2a", 0.0644, 0.1847, 0.3908], ["C", "2a", 0.185, 0.9569, 0.2276], ["C", "2a", 0.196, 0.252, 0.4054], ["C", "2a", 0.2574, 0.1404, 0.3245], ["C", "2a", 0.3285, 0.9369, 0.8504], ["C", "2a", 0.437, 0.9012, 0.794], ["C", "2a", 0.4389, 0.1068, 0.6919], ["H", "2a", 0.0246, -0.0149, 0.8442], ["H", "2a", 0.0176, 0.2735, 0.4543], ["H", "2a", 0.0278, 0.6463, 0.0382], ["H", "2a", 0.1081, 0.4469, 0.718], ["H", "2a", 0.1254, 0.2408, 0.9458], ["H", "2a", 0.2311, 0.8719, 0.1625], ["H", "2a", 0.2296, 0.941, 0.7698], ["H", "2a", 0.345, 0.1282, 0.9038], ["H", "2a", 0.3594, 0.1948, 0.3366], ["H", "2a", 0.4347, 0.0006, 0.6021], ["H", "2a", 0.4668, 0.7205, 0.2686], ["O", "2a", 0.2033, 0.672, 0.5545], ["O", "2a", 0.3267, 0.2887, 0.6643], ["O", "2a", 0.4108, 0.5454, 0.5157], ["O", "2a", 0.4789, 0.2254, 0.1737], ["S", "2a", 0.2888, 0.4698, 0.5331], ["Cl", "2a", 0.3298, 0.6764, 0.9624]], "relaxed_in": "r²SCAN+rVV10", "starting_structure": "a measured one from the Crystallography Open Database"}, "values": {"r²SCAN_gap_without_the_coupling_eV": 4.21, "r²SCAN_gap_with_the_coupling_eV": 4.21, "valence_top_at": "near k = (0, 0.42, 0)", "conduction_bottom_at": "zone-boundary point k = (0.5, 0.5, 0)", "valence_spin_splitting_meV": 1, "conduction_spin_splitting_meV": 0}, "ground_state": {"method": "r²SCAN+rVV10", "program": "dft", "energy_above_hull_meV_per_atom": 247, "magnetic_order": "none"}, "notes_on_the_results": {"notes": ["Without the coupling, neither edge is a threefold level that lies clear of the other bands, so no split-off energy is given.", "Spins at the valence edge: the band's two branches lie within 1 meV of each other. The edge lies 0.105 Å⁻¹ from the zone-boundary point k = (0, 0.5, 0), where time reversal makes them meet, and 16 meV higher than the band there. That is more than the splitting, so the edge has been moved by something else, and no linear coefficient describes it.", "Spins at the conduction edge: the band's two branches lie within 1 meV of each other. At the zone-boundary point k = (0.5, 0.5, 0) the level is fourfold, or nearly, so no one linear coefficient describes it.", "The remaining notes are on the crystal's structure and ground state.", "Its volume ends 6% smaller than in the measured structure from which it began. The calculation leaves out thermal and zero-point expansion."]}, "run_times": {"this_property": ["r²SCAN single point, 2 runs (54 atoms): 6 s (24 k-points) and 60 s (72 k-points) on 16 vCPUs.", "r²SCAN single point with band energies, 3 runs (54 atoms, 24 k-points): from 25 s (bands at 25 k-points) to 55 s (bands at 73 k-points) on 16 vCPUs (Intel Xeon), summing to 1.8 min.", "r²SCAN+SOC single point with band energies (54 atoms, 24 k-points, with a search for the band edges over many further k-points): 2.0 min on 16 vCPUs (AMD EPYC).", "Together these used 77 vCPU-minutes."]}}